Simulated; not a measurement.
{"formula": "SrLaCu2Sb2", "space_group": "P-3m1", "property": "orbital make-up of the electronic states", "method": {"name": "r²SCAN+rVV10, with Löwdin's projections of the states", "program": "our DFT code", "known_error": "In our tests on 61 crystals, our DFT code and VASP agreed within 0.05 eV on a centre and 1 point on a share nine times in ten, but another choice of orbitals often changes a share by 10 to 60% of itself, and typically moves a centre by 0.1 eV, or by 0.3 for an early metal's d and 0.7 for a metal's p."}, "notes": ["Our DFT code projects the states on free atoms' orbitals, made orthogonal by Löwdin's method, and our own script averages over energy, so counts and shares are approximate.", "A shell's centre is the mean energy of the middle 80% of its filled states, over all its element's atoms, and its marks are the means around their 10% and 90% points. Its count includes its share of the bonds, so a formally empty shell has one too.", "Energies are from the Fermi level, and states are counted down to −12 eV, or −17 for La 5d, Sb 5s and Sb 5p. A shell may have gaps between its marks, so its centre is a mean and needn't be a level. Weight in a distant band can pull a mark far out, and the centre too.", "Densities of states are of both spins, and are converged to about 5%, except beside narrow peaks and in dips. Those at the Fermi level are averaged over about 0.1 eV, so beside a steep edge they take in its tail.", "The rest of the states lies in shells that aren't named, such as most elements' outer s, or in no orbital, as between the atoms. Most metals' empty p shells aren't projected on, so their neighbours' counts and shares take in part of that weight.", "The empty d shell of Sr is projected on for the shares, and not for the counts.", "The d shells of Sr and La are wide enough to take in part of the neighbours' states, so their weight in the filled states and at the Fermi level can be too high.", "The f shell of La is empty in the free atom, so its count is mixed in from other states, and its weight in the filled states and at the Fermi level depends much on the projection.", "These states are calculated without spin–orbit coupling, which would split Sb 5p."], "structure": {"cell": {"a": 4.429, "c": 8.866}, "sites": [["Sr", "1a", 0, 0, 0], ["La", "1b", 0, 0, 0.5], ["Cu", "2d", "1/3", "2/3", 0.278], ["Sb", "2d", "1/3", "2/3", 0.7481]], "relaxed_in": "r²SCAN+rVV10", "starting_structure": "a calculated one from the Alexandria database"}, "values": {"filled_shells": {"La 5d": {"electrons_per_atom": 2.3, "centre_eV": -2.44, "lower_mark_eV": null, "upper_mark_eV": -0.2}, "La 4f": {"electrons_per_atom": 0.2, "centre_eV": -2.12, "lower_mark_eV": -4.9, "upper_mark_eV": -0.3}, "Cu 3d": {"electrons_per_atom": 9.8, "centre_eV": -3.4, "lower_mark_eV": -4.1, "upper_mark_eV": -2.5}, "Sb 5s": {"electrons_per_atom": 1.6, "centre_eV": -10.01, "lower_mark_eV": -10.4, "upper_mark_eV": -7.1}, "Sb 5p": {"electrons_per_atom": 4.2, "centre_eV": -3.05, "lower_mark_eV": -5.1, "upper_mark_eV": -1.5}}, "states_at_the_fermi_level_per_eV_per_atom": 0.37, "mean_states_per_eV_per_atom_in_ranges_from_the_fermi_level": {"−1.5 to 0 eV": 0.24, "−0.3 to 0 eV": 0.33, "0 to 0.3 eV": 0.32, "0 to 1.5 eV": 0.42}, "shares_at_the_fermi_level_percent": {"La 5d": 52, "Sr 4d": 17, "Sb 5p": 8, "Cu 3d": 4, "La 4f": 4, "the rest": 15}, "states_at_the_fermi_level_per_eV_per_atom_of_its_element": {"Sr 4d": 0.38, "La 5d": 1.18, "La 4f": 0.079, "Cu 3d": 0.04, "Sb 5s": 0.002, "Sb 5p": 0.095}}, "ground_state": {"method": "r²SCAN+rVV10", "program": "our DFT code", "energy_above_hull_meV_per_atom": 49, "magnetic_order": "none"}, "notes_on_the_results": {"notes": ["Part of La 5d lies far down, among the s bands, which pull its lower mark down to −7.3 eV, so that isn't given as a value.", "Within 1.5 eV of the Fermi level the density of states, per eV and atom and averaged over about 0.1 eV, is highest (0.81) at the upper end of that range. Within 1.5 eV of the Fermi level it is lowest (0.11) at −0.75 eV."]}, "run_times": {"this_property": ["Our DFT code, r²SCAN+rVV10 single point with density of states, 2 runs (6 atoms, 324 k-points, 2,312-point k-mesh for the density of states): 18 to 19 s each on 16 vCPUs.", "Of these, the runs added for the analysis of the shells (methods run: r²SCAN+rVV10) used 5.1 vCPU-minutes.", "Of these, the runs added for the analysis of the Fermi level (methods run: r²SCAN+rVV10) used 4.8 vCPU-minutes.", "A calculation may also rest on runs that weren't added for it."]}}